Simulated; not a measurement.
{"material": "bilayer CrCu₂Se₄", "family": "van der Waals bilayers", "design": {"layer": "CrCu2Se4"}, "joint": "bilayer CrCu₂Se₄", "method": "Two layers in vacuum, at 0 K, with their atoms and lattice relaxed in r²SCAN+rVV10 (PAW, 500 eV, and 700 eV for the lattice). They are also pressed up to 1.2 Å closer and relaxed again, and the lower minimum is kept. Stiffnesses are those between the layers' centres of mass, with each plane of atoms free to move as a whole, and that for shear is the mean of two directions. The parted layers keep the joint's lattice. Where a crystal has two unlike gaps that alternate, only one is calculated. Band gaps are found on a k-mesh, where any spin–orbit shift is r²SCAN's, and any shift to HSE06 is interpolated from a mesh that may be coarser. Energies and forces have no spin–orbit coupling or dipole correction. No other stacking, magnetic order or charge-density wave is sought.", "check_against_measurements": {"summary": "Against the shear modes of few-layer graphene, hBN and 18 stacks of chalcogenides, measured by Raman scattering or pump and probe, the mean shear stiffness was 38% off in a change between two of them, and it met the check's bar only without Bi₂Te₃ (Zhao et al., 2014), which had been set aside beforehand. It was too low in every case, and by 26 to 62% in the tellurides, among them MnBi₂Te₄ (Bartram et al., 2022), the only magnet or ternary, and one crystal's softer direction was threefold off (Froehlicher et al., 2017). Against breathing modes the normal stiffness was too low in 17 of 20 crystals, and most of its error is from Bi₂Te₃ and MnBi₂Te₄, whose measurements others contradict. The gap was 0.15 Å wider on average than 26 bulk crystals' (Crystallography Open Database), or 0.08 Å without the four whose outermost atoms are pnictogens. The work of separation missed its bar, and at 0.19 J/m² off in a change did no better than predicting none.", "properties": {"shear stiffness": {"bar": "met", "least_change_taken_as_resolved": "40%"}, "normal stiffness": {"bar": "missed, with an error in a change of 76% on all 20 crystals, against a bar of 28%, and 104% for predicting no change", "least_change_taken_as_resolved": "80%"}, "gap between the layers": {"bar": "missed, with an error in a change of 0.33 Å, against a bar of 0.15, and 0.64 for predicting no change", "least_change_taken_as_resolved": "0.35 Å"}}, "failed": {"work of separation": "an error in a change of 0.19 J/m², against a bar of 0.10 and 0.19 for predicting no change"}}, "start": "The layers began as they lie in a library's structure of the crystal, which a learned potential had relaxed. The library doesn't list that structure as measured. Their gap began at 2.70 Å. Once relaxed, they were pressed 1.2 Å closer and relaxed again, which led to the same energy, within 0.002 J/m².", "spins": "The spins began parallel. The cell's moment is 0.00 μB.", "k_mesh": [10, 10], "values": {"normal_stiffness_GPa_per_nm": 63.3, "breathing_mode_per_cm": 35.4, "breathing_mode_share_of_rigid_motion": 1.0, "shear_stiffness_GPa_per_nm": 24.3, "shear_modes_per_cm": [22.0, 22.0], "gap_between_outermost_nuclei_angstrom": 2.5, "nearest_atoms": "Se–Se", "nearest_distance_angstrom": 3.68, "work_of_separation_J_per_m2": 0.355, "rigid_pull_angstrom_and_J_per_m2": [[-0.3595, 0.0564], [-0.1795, 0.0122], [0.0005, 0.0], [0.1805, 0.0091], [0.3605, 0.0311], [0.5405, 0.06], [0.7205, 0.0916], [0.9005, 0.1231], [1.0805, 0.1528]], "one_layer_as_it_lies_in_the_joint": {"method": "HSE06 without spin–orbit coupling", "band_gap_eV": 0.96}, "bilayer": {"method": "HSE06 without spin–orbit coupling", "band_gap_eV": 0.93}}, "structure_before_relaxing": {"lattice_angstrom": [[5.4761, 0.0, 0.0], [0.0, 5.4761, 0.0], [0.0, 0.0, 22.68]], "symbols": ["Cu", "Cr", "Se", "Se", "Se", "Se", "Cu", "Cu", "Cr", "Se", "Se", "Se", "Se", "Cu"], "positions_angstrom": [[2.738, 0.0, 8.58], [0.0, 0.0, 8.58], [4.205, 1.271, 9.992], [4.205, 4.205, 7.168], [1.271, 4.205, 9.992], [1.271, 1.271, 7.168], [0.0, 2.738, 8.58], [0.0, 2.738, 14.1], [2.738, 2.738, 14.1], [1.467, 4.009, 15.512], [1.467, 1.467, 12.688], [4.009, 1.467, 15.512], [4.009, 4.009, 12.688], [2.738, 0.0, 14.1]], "layer": [0, 0, 0, 0, 0, 0, 0, 1, 1, 1, 1, 1, 1, 1]}, "structure": {"lattice_angstrom": [[5.3777, 0.0, 0.0], [0.0, 5.3777, 0.0], [0.0, 0.0, 22.68]], "symbols": ["Cu", "Cr", "Se", "Se", "Se", "Se", "Cu", "Cu", "Cr", "Se", "Se", "Se", "Se", "Cu"], "positions_angstrom": [[2.689, 0.0, 8.698], [0.0, 0.0, 8.688], [4.12, 1.258, 10.09], [4.114, 4.114, 7.307], [1.258, 4.12, 10.09], [1.264, 1.264, 7.307], [0.0, 2.689, 8.698], [0.0, 2.689, 13.982], [2.689, 2.689, 13.992], [1.425, 3.953, 15.372], [1.431, 1.431, 12.59], [3.953, 1.425, 15.372], [3.946, 3.946, 12.59], [2.689, 0.0, 13.982]], "layer": [0, 0, 0, 0, 0, 0, 0, 1, 1, 1, 1, 1, 1, 1]}, "run_times": ["r²SCAN+rVV10 relaxation of the lattice in the DFT code, 2 runs (14 atoms): 586 to 620 s each on 16 vCPUs (AMD EPYC, Intel Xeon).", "r²SCAN+rVV10 relaxation, 3 runs (7 to 14 atoms): 38 to 74 s each on 16 vCPUs (AMD EPYC).", "r²SCAN+rVV10 single points, 54 runs (14 atoms): 24 to 376 s each on 16 vCPUs (AMD EPYC, Intel Xeon).", "r²SCAN+rVV10 band edges, 4 runs (7 to 14 atoms): 70 to 114 s each on 16 vCPUs (AMD EPYC, Intel Xeon).", "HSE06 band edges, 2 runs (7 to 14 atoms): 673 to 2,288 s each on 16 vCPUs (AMD EPYC)."]}